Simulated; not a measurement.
{"defect": "a dangling bond on N, backed by three Ga", "passivant": "Se in place of the N", "place": "1.1 Å into the GaN from interface 2, the N face, (000-1), of GaN under SiO₂", "stack": "SiO₂ on the polar faces of GaN", "series": ["one dangling bond's passivants (at H173, a dangling bond on N, backed by three Ga) in a stack of SiO₂ on the polar faces of GaN, by the passivant", "Se in place of the N on the dangling bonds in a stack of SiO₂ on the polar faces of GaN"], "model": "The clean cell has 266 atoms and is 11.5 × 11.5 Å in the plane. It repeats 12 Å of GaN and 13 Å of amorphous SiO₂, with no vacuum. In the plane the GaN has r²SCAN's lattice constant (a = 3.184 Å). The film is one small, fully bonded network of about 2.3 g/cm³, which stands in for the glass. Interface 1 has 12 Ga–O bonds to the film. Interface 2 has seven N–Si and four N–Ga bonds to the film, with four Ga atoms in the film beside it. Both faces' bonding was chosen by counting electrons, to fill every bond and to offset the crystal's polarisation. The cell has one threefold Ga atom and three threefold O atoms. The cell is one of 48 networks that were annealed by switching bonds under a model of springs, with six H atoms on chosen sorts of site. The learned potential PET-MAD relaxed the lowest, and r²SCAN chose among eight for a low energy, a clean gap, a small field in the channel and a usual density. The cell was aged until 47 anneals and pushes with PET-MAD proposed nothing that r²SCAN put 0.01 eV lower. r²SCAN then relaxed its atoms and its period. A real interface has many local structures, and this is only one.", "method": "Plane-wave PAW DFT in our DFT code, with waves that fade out about a cutoff of 510 eV and end at 561, the one k-point (¼, ¼, ¼) and 0.01 eV of Gaussian smearing. The meta-GGA r²SCAN and the screened hybrid HSE06 each relaxed all the atoms, at a fixed lattice. The learned potential PET-MAD, which knows no charge, relaxed 12 starts of the bare defect and 17 with the passivant, and proposed their forms. Rough neutral single points, and then the relaxed states' orbitals, suggested which charges could be stable with the Fermi level between about -1.1 and 4.8 eV on HSE06's scale below. No charge past ±4 was tried, nor past ±2 in a cell that differs from the clean one only by an O atom or an added H. r²SCAN relaxed the likeliest forms, and any that were built by rule, with the charge +1, 0 or −1 when bare and +4, +3, +2, +1 or 0 with the passivant. HSE06 relaxed the lowest of them, and further starts. Each charge's lowest state was then solved again with a free spin and a search for lower electronic states. A charge counts only if it stays at the defect, and its periodic images are removed by this study's own solution of Komsa and Pasquarello's model for layered dielectrics. The single points are only of the charges that HSE06 holds. So small a cell can't show a shallow level. A layer's band edges are calculated apart, in the same functional on a k-mesh, and lined up by the potential at its inner atoms. They are the bulk material's, and lack a thin layer's confinement, though a monolayer's are those of the lone sheet. A crystal's have r²SCAN's shift from spin–orbit coupling, which nothing else has, and a glass's lie in the tails of its bands. No energy has vibrations or temperature.", "known_errors": "Against 10 measured activation energies of H₂'s reaction with dangling bonds and of the H's loss, with zero-point terms, HSE06 was 0.35 eV off on average (16% of their size). That missed our marks, but beat predicting no change between like cases. The others' mean misses were: HISS 0.36 eV (17%), r²SCAN 0.39 eV (18%). At the Si and Ge of a channel, its barriers counted from H₂ in the gas were on average 0.33 eV too low (21%), and its energies to free an H atom 0.48 eV too high (18%). Some of the measured barriers count from H₂ dissolved in the oxide, which could move that first error by 0.1 eV (6%) either way. Those are all in Si, SiGe, SiC or SiO₂, and no other material's, passivant's or step's energy was checked. r²SCAN's anharmonic X–H stretches were on average 2.6% from 12 measured ones, some of them on free surfaces. That failed our check, as it did no better between like cases than predicting no change. Against 10 measured levels of dangling bonds at Si and SiC under SiO₂, HSE06 was 0.58 eV off on average (28% of the gap). That failed our check, as it did no better between like cases than predicting no change. On Si its +1/0 levels were on average 0.31 eV too low (28%), and its 0/−1 levels 0.13 eV too high (12%). On SiC those of a C adatom over a second-layer C, which may not be the measured centre, were 2.01 eV too high (62%). On the hollow site, which was tried afterwards, its +1/0 level was 0.43 eV too low (13%), and its 0/−1 level 0.92 eV too high (28%). Against 46 measured levels of main-group defects in bulk crystals, placed in the middle of such stacks' channels, HSE06 gave a value for 43, and was 0.13 eV off on average (7% of the gap). That missed our marks, but beat predicting no change between like cases. Against 24 measured levels of transition metals placed likewise, HSE06 was 0.18 eV off on average (13% of the gap). That passed our check. Against 9 measured levels in insulators, which are less surely assigned, HSE06 gave a value for 7, and was 0.54 eV off on average (8% of the insulator's calculated gap), mostly too low. That missed our marks, but beat predicting no change between like cases. Against 36 measured valence offsets at insulators, HSE06 was 0.73 eV off on average (36% of their size), mostly too low. That missed our marks, but beat predicting no change between like cases. HSE06's isotropic hyperfine couplings were a median of 22% from 9 measured ones. That missed our marks, but beat predicting no change between like cases. This stack's HSE06 barrier for holes from GaN into amorphous SiO₂, at its (0001) face, is 1.16 eV (53%) under the median of 4 laboratories' measurements, which span 1.4 eV. This stack's HSE06 barrier for holes from GaN into amorphous SiO₂, at its (000-1) face, is 1.60 eV (60%) under the median of 2 laboratories' measurements, which span 1.1 eV. This stack's HSE06 barrier for electrons from GaN into amorphous SiO₂, at its (0001) face, is 0.31 eV (11%) over one laboratory's measurement. This stack's HSE06 barrier for electrons from GaN into amorphous SiO₂, at its (000-1) face, is 1.10 eV (52%) over one laboratory's measurement. A 4×4 k-mesh moved r²SCAN's formation energies of seven defects by up to 0.03 eV (about 1%) in a stack on Si that is 12 Å wide, and a Si vacancy's by 0.18 eV (about 5%) in one of 11 Å. The search for forms had one round unless the method says two, and it can miss a lower one, above all in a glass. After one round, a harder search put some charge over 0.1 eV lower in r²SCAN in 18 of 70 random defects, by 0.55 eV on average (19% of those formation energies) and up to 1.3. After two, a third round did so in 8 of 50 others, by 0.47 eV on average (23% of those formation energies) and up to 1.0. A state with fewer than two unpaired electrons had our DFT code's light search for lower electronic states, and its standard one lowered none of 180 such states. In 139 defects, VASP's r²SCAN levels on the same structures differed by 0.02 eV on average (0.8% of the first layer's HSE06 gap). In 73 cases drawn at random, a wider search from another seed found a passivated form over 0.1 eV lower in r²SCAN for 21, by up to 3.44 eV (74% of its binding energy). In 69 cases, VASP's r²SCAN binding energy on the same structures differed by 0.03 eV on average (0.5%).", "notes": ["With the passivant: In charge +2 it lies 0.0 Å into the GaN from interface 2, the N face, (000-1), of GaN under SiO₂."], "conventions": "Edges, levels and orbitals count from each functional's own valence edge of GaN, where that layer comes nearest to the bare defect. A built-in field makes that edge vary with depth, which moves any energy that changes the charge. A binding energy is what it takes to remove the passivant, and a reaction energy is negative where passivation gives energy off. A solid element has its r²SCAN structure, a dense k-mesh, and no spin unless it's Cr, Mn, Fe, Co or Ni. An energy at an edge or at mid-gap has the Fermi level there in GaN, and each defect in its lowest held charge. Atoms keep their numbers in the clean stack, added ones follow those, and z runs across the layers. Each near atom is at its periodic image nearest the defect, so a bond may cross the cell's edge. An IAO charge is an atom's charge in our DFT code's intrinsic atomic orbitals.", "band_edges_eV": {"HSE06": {"GaN": {"valence": 0.0, "conduction": 3.21}, "amorphous SiO₂": {"valence": -1.06, "conduction": 6.41}}, "HISS": {"GaN": {"valence": 0.0, "conduction": 4.06}, "amorphous SiO₂": {"valence": -1.29, "conduction": 7.25}}, "TASK": {"GaN": {"valence": 0.0, "conduction": 3.11}, "amorphous SiO₂": {"valence": -0.89, "conduction": 7.6}}, "r²SCAN": {"GaN": {"valence": 0.0, "conduction": 2.36}, "amorphous SiO₂": {"valence": -0.76, "conduction": 5.6}}, "G₀W₀ from HSE06, in the bulk crystal, on HSE06's scale, with no like correction to the defect's levels": {"known_error": "G₀W₀'s edges aren't shown to be better than the hybrids'. It has no vertex terms or vibrations, its gap of Si is 1.41 eV, or 26% over the 1.12 measured at room temperature, and a start from r²SCAN made seven crystals' gaps 6 to 15% narrower.", "GaN": {"valence": -0.8, "conduction": 3.11}}}, "reaction_energy_at_mid-gap_eV": {"exchanging atoms with trigonal Se and N₂ molecules": {"HSE06": -0.72, "HISS": -0.72, "r²SCAN": -0.52}}, "effect on the gap of GaN": {"bare, it has a deep level in the gap; with the passivant, it has a deep level in the gap": ["HSE06", "HISS"], "bare, it has a deep level in the gap; with the passivant, it is neutral across the gap": ["TASK", "r²SCAN"]}, "lowest_held_charges_as_the_Fermi_level_rises_through_that_gap": {"bare": {"HSE06": ["0", "−1"], "HISS": ["0", "−1"], "TASK": ["0", "−1"], "r²SCAN": ["0", "−1"]}, "passivated": {"HSE06": ["+2", "+1", "0"], "HISS": ["+2", "+1", "0"], "TASK": ["0"], "r²SCAN": ["0"]}}, "charge_transition_levels_eV": {"bare": {"0/−1": {"HSE06": 1.71, "HISS": 2.15, "TASK": 1.2, "r²SCAN": 1.2}}, "passivated": {"+2/+1": {"HSE06": 0.15, "HISS": 0.39, "TASK": -0.47}, "+1/0": {"HSE06": 0.37, "HISS": 0.53, "TASK": -0.13, "r²SCAN": -0.02}}}, "agreement_of_the_functionals": {"all_give_the_reaction_with_the_elements_one_sign": true}, "bare_at_mid-gap_in_HSE06": [{"charge": "0", "net_spin_moment_mu_B": 1, "atoms": [{"atom": "N7", "bonds_angstrom": {"Ga19": 1.907, "Ga25": 1.912, "Ga20": 1.913}, "bond_angles_degrees": [116.5, 116.9, 117.4], "iao_charge": -0.57, "iao_charge_in_the_clean_stack": -0.83}], "largest_move_of_a_host_atom_angstrom": {"within 5 Å": 0.21, "beyond": 0.02}, "hirshfeld_spins": {"N7": 0.76}, "hyperfine_couplings_MHz": [{"atom": "N7", "isotope": "N-14", "isotropic": 36.8, "principal_values": [-3.2, -3.2, 116.6]}, {"atom": "Ga25", "isotope": "Ga-69", "isotropic": -103.5, "principal_values": [-104.9, -104.6, -101.1]}, {"atom": "Ga20", "isotope": "Ga-69", "isotropic": -100.0, "principal_values": [-101.8, -100.7, -97.4]}, {"atom": "N40", "isotope": "N-14", "isotropic": 5.7, "principal_values": [3.3, 3.3, 10.5]}], "localised_orbitals": [{"eV": 2.29, "spin": "down", "filling": 0.0, "share_on_the_near_atoms": 0.92, "largest_shares": {"N7": 0.69}}], "included_correction_for_periodic_images_eV": 0.0}], "passivated_in_HSE06": [{"charge": "+2", "net_spin_moment_mu_B": 0, "atoms": [{"atom": "Se267", "bonds_angstrom": {"O159": 1.86, "Ga19": 2.429, "Ga25": 2.498, "Ga20": 2.728}, "bond_angles_degrees": [77.8, 87.3, 90.0, 92.4, 124.4, 142.5], "iao_charge": 0.49}], "new_bonds_angstrom": {"Ga19–Se267": 2.43, "Ga20–Se267": 2.73, "Ga25–Se267": 2.5, "O159–Se267": 1.86}, "largest_move_of_a_host_atom_angstrom": {"within 5 Å": 0.33, "beyond": 0.17}, "localised_orbitals": [{"eV": 1.31, "spin": "both", "filling": 0.0, "share_on_the_near_atoms": 0.84, "largest_shares": {"Se267": 0.31, "O159": 0.18, "Ga20": 0.12, "Ga25": 0.07}}], "included_correction_for_periodic_images_eV": 0.46}, {"charge": "+1", "net_spin_moment_mu_B": 1, "atoms": [{"atom": "Se267", "bonds_angstrom": {"Ga19": 2.362, "Ga25": 2.387, "Ga20": 2.441}, "bond_angles_degrees": [94.2, 95.0, 96.4], "iao_charge": 0.23}, {"atom": "O159", "bonds_angstrom": {"Si208": 1.628, "Ga157": 1.886}, "bond_angles_degrees": [118.5], "iao_charge": -0.76, "iao_charge_in_the_clean_stack": -0.88}], "new_bonds_angstrom": {"Ga19–Se267": 2.36, "Ga20–Se267": 2.44, "Ga25–Se267": 2.39}, "largest_move_of_a_host_atom_angstrom": {"within 5 Å": 0.21, "beyond": 0.11}, "hirshfeld_spins": {"Se267": 0.38, "O159": 0.26, "Ga20": 0.06}, "hyperfine_couplings_MHz": [{"atom": "Se267", "isotope": "Se-77", "isotropic": 937.0, "principal_values": [718.4, 733.5, 1358.9]}, {"atom": "O159", "isotope": "O-17", "isotropic": -96.4, "principal_values": [-189.9, -50.1, -49.1]}, {"atom": "Ga20", "isotope": "Ga-69", "isotropic": -23.2, "principal_values": [-47.2, -46.3, 24.0]}, {"atom": "Ga25", "isotope": "Ga-69", "isotropic": -27.0, "principal_values": [-39.4, -39.2, -2.3]}], "localised_orbitals": [{"eV": 0.86, "spin": "down", "filling": 0.0, "share_on_the_near_atoms": 0.85, "largest_shares": {"Se267": 0.35, "O159": 0.23, "Ga20": 0.08}}], "included_correction_for_periodic_images_eV": 0.1}, {"charge": "0", "net_spin_moment_mu_B": 0, "atoms": [{"atom": "Se267", "bonds_angstrom": {"Ga25": 2.317, "Ga19": 2.324, "Ga20": 2.327}, "bond_angles_degrees": [95.4, 96.0, 97.1], "iao_charge": 0.04}], "new_bonds_angstrom": {"Ga19–Se267": 2.32, "Ga20–Se267": 2.33, "Ga25–Se267": 2.32}, "largest_move_of_a_host_atom_angstrom": {"within 5 Å": 0.28, "beyond": 0.14}, "localised_orbitals": [{"eV": 0.11, "spin": "both", "filling": 1.0, "share_on_the_near_atoms": 0.75, "largest_shares": {"Se267": 0.31, "O159": 0.12, "O171": 0.12}}], "included_correction_for_periodic_images_eV": 0.0, "near_atoms_angstrom": {"Se267": [0.0, 0.0, 0.0], "Ga25": [1.92, 0.52, 1.19], "Ga19": [-0.49, -1.98, 1.11], "Ga20": [-1.42, 1.34, 1.27], "O159": [0.13, -2.02, -1.89], "O171": [-1.65, 0.69, -2.16], "Ga169": [-1.08, 2.37, -1.53], "O168": [2.23, 0.67, -1.93], "N8": [-0.97, 2.99, 0.45], "N10": [2.23, 2.26, 0.4], "H176": [-3.08, 0.82, -0.34], "N12": [-2.2, -2.35, 0.27], "N14": [0.96, -3.11, 0.5], "N4": [-3.14, 0.79, 0.67], "N9": [3.17, -0.77, 0.61], "Si196": [2.15, 2.17, -1.43], "O172": [0.7, 2.82, -1.78]}}], "charges_tried_and_not_held_with_the_passivant": {"r²SCAN": {"+4": "a hole lay in the stack's own filled states, wholly or in part", "+3": "the charge or a change of bonds went elsewhere in the stack", "+2": "a hole lay in the stack's own filled states, wholly or in part"}}, "run_times": ["r²SCAN relaxation in our DFT code, 7 runs (265 to 266 atoms): 59 to 293 s each on 16 vCPUs (AMD EPYC).", "search of the defect's forms with the learned potential PET-MAD, 2 runs (265 atoms): 156 to 183 s each on 16 vCPUs (AMD EPYC).", "r²SCAN single point with a search for lower states in our DFT code, 5 runs (265 to 266 atoms): 182 to 571 s each on 16 vCPUs (AMD EPYC).", "r²SCAN rough single points on the proposed forms in our DFT code, 3 runs (265 atoms): 84 to 203 s each on 16 vCPUs (AMD EPYC, Intel Xeon 6975P-C).", "HSE06 relaxation in our DFT code (266 atoms): 371 s on 16 vCPUs (AMD EPYC).", "HSE06 single point with a search for lower states in our DFT code, 4 runs (265 to 266 atoms): 37 to 78 s each on one H200.", "HSE06 relaxation in our DFT code, 3 runs (265 atoms): 19 to 24 s each on one H200.", "HISS single point with a search for lower states in our DFT code, 3 runs (265 to 266 atoms): 53 to 93 s each on one H200.", "TASK single point with a search for lower states in our DFT code, 3 runs (265 to 266 atoms): 142 to 298 s each on 16 vCPUs (AMD EPYC).", "r²SCAN relaxation in our DFT code, 14 runs (265 atoms): 13 to 73 s each on one H100.", "r²SCAN single point with a search for lower states in our DFT code, 5 runs (265 atoms): 17 to 52 s each on one H100.", "HSE06 relaxation in our DFT code, 3 runs (265 atoms): 19 to 45 s each on one H100.", "HSE06 single point with a search for lower states in our DFT code, 3 runs (265 atoms): 46 to 52 s each on one H100.", "HISS single point with a search for lower states in our DFT code, 3 runs (265 atoms): 67 to 75 s each on one H100.", "TASK single point with a search for lower states in our DFT code, 3 runs (265 atoms): 14 to 17 s each on one H100."]}